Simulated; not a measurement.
{"film": "amorphous ZnSnO₃", "guest": "V", "method": "Plane-wave PAW DFT in our DFT code, at Γ, in fixed periodic cells with one added atom of the guest. Many starts were proposed by a learned potential, and r²SCAN found every structure here, with a cutoff of 330 eV, coarse grids and a held total spin. Energies are single points at those structures, with a free spin and the program's search for lower electronic states, in r²SCAN, r²SCAN+rVV10 and PBEsol at 570 eV, and in HSE06 and DD-PBE0 at 510 eV. (The cutoffs are smooth, and the program's warnings quote their upper ends, 10% higher.) Another method may prefer another site, spin or path than r²SCAN's. DD-PBE0 is PBE0 with 1/ε∞ of exact exchange, here 0.24. A full shell with a wide gap was tested for a magnetic state only in r²SCAN. There is no spin–orbit coupling, and no thermal or zero-point term. A cell's highest filled and lowest empty Kohn–Sham levels are given where they lie at the guest, shifted for its images, which can put them outside the gap.", "cells": "The film is modelled by 6 periodic cells, with no surface, which were chosen from 8 for a low energy and a wide gap. First the learned potential PET-MAD-S 1.6 quenched them from the melt at a median rate of about 60 K/ps, with springs to keep hot anions from pairing. r²SCAN, in an earlier build of our DFT code, then aged each by keeping whichever of over 100 local disturbances lowered it, and r²SCAN+rVV10 relaxed it to zero stress. This record uses 2 of them.", "check_against_measurements": "We found no measured energy of solution or charge level to check these against. Ten ions' bonds in silica, two silicate glasses and As₂Se₃ were a mean of 3.7% from those in X-ray absorption, and mostly too long, which missed our mark of 3%. The measured ions have compensating charges nearby, which these lack, and six are in a glass of another composition.", "known_errors": "Cells scatter by a median 0.14 eV, and in 10 trials another seed's first search moved the stablest energy by a mean of 0.15 eV (each about 6% of a typical one), and at worst by 0.65 eV. In cells four times as large, 9 energies at charge +1 moved by a mean of 0.02 eV (about 1%), 16 at +2 by 0.10 eV (2%), and 10 at higher charges by 0.25 eV (5%), and at worst by 0.53 eV. About a tenth of charged sites have a potential that is centred away from the guest, and can be further off. VASP's r²SCAN, at the same structures, differed from 21 energies of solution by a mean of 0.04 eV (1.5%). A search twice as hard found a site over 0.1 eV lower for 16 of 81 charges, and ended that much higher for 3. Real films have rarer and deeper sites, and other defects, than a few small cells do, and their density may differ.", "film_alone": {"atoms_in_a_cell": {"O": 63, "Sn": 21, "Zn": 21}, "density_g_per_cm3": 6.42, "r²SCAN_permittivity_at_Γ_as_a_median_of_three_cells": {"static": 15.03, "optical": 4.12}, "gap_at_Γ_eV": {"r²SCAN": 1.27, "r²SCAN+rVV10": 1.23, "PBEsol": 0.72, "HSE06": 2.41, "DD-PBE0": 3.04}}, "definitions": "An energy of solution is that of moving one atom from its own crystal (bcc V, relaxed in each semilocal method on a dense mesh), or from the vacuum, to the lowest site found in a cell. Any electrons go to or from the middle of that method's gap. A real contact sets another Fermi level, and each eV higher adds the charge × 1 eV, so a negative energy needn't mean that the metal dissolves. A charge is the whole cell's, and needn't be the guest's oxidation state. Its images are corrected by Kumagai and Oba's scheme. Charges from 0 to +5 were tried. A learned potential relaxed over 100 starts in a cell, in its voids and its bonds, and at each charge r²SCAN relaxed the lowest few and some others. In cell 1 r²SCAN also started from low sites found there for Ta. In cell 2 r²SCAN also started from low sites found there for Nb and Ta. The guest replaces no atom, so a slow reaction with the film could end lower. A charge has values only if r²SCAN leaves no loose electron, hole or spin in the film in at least half of the cells, though the film's own bonds may take up or give a pair of electrons. A level under 0 or over the gap lies in a band. Two of the film's atoms count as bonded up to 0.33 Å over their covalent radii's sum, unless both are Si, Ge, B or P and they share two or more N, O or C neighbours. A bond is listed as broken or made only if their distance also changes by over 0.5 Å, and a metal's contacts with metals, Si or Ge aren't listed.", "stablest_charge_at_mid-gap": {"r²SCAN": "+5", "r²SCAN+rVV10": "+5", "PBEsol": "+5", "HSE06": "+5", "DD-PBE0": "+5"}, "its_mean_energy_of_solution_eV": {"from_its_crystal": {"r²SCAN": -6.72, "r²SCAN+rVV10": -6.93, "PBEsol": -7.09}, "from_the_free_atom": {"r²SCAN": -11.37, "r²SCAN+rVV10": -11.84, "PBEsol": -13.07, "HSE06": -11.59, "DD-PBE0": -11.73}}, "references'_moments_μB": {"the_free_atom": 5.0}, "methods_agree_on": {"the_sign_from_its_crystal": true, "the_sign_from_the_free_atom": true}, "by_charge": {"+5": {"mean_from_its_crystal_eV": {"r²SCAN": -6.72, "r²SCAN+rVV10": -6.93, "PBEsol": -7.09}, "mean_from_the_free_atom_eV": {"r²SCAN": -11.37, "r²SCAN+rVV10": -11.84, "PBEsol": -13.07, "HSE06": -11.59, "DD-PBE0": -11.73}, "r²SCAN_lowest_sites": {"cell 1": {"from_its_crystal_eV": -6.24, "charge_correction_in_that_eV": 2.25, "film's_bonds_changed": {"broken": {"Zn–O": 9, "Sn–O": 6}, "made": {"Zn–O": 8, "Sn–O": 6}}, "neighbours_Å": "O 1.67, O 1.69, O 1.75, O 1.89, O 2.28", "guest's_Bader_charge_e": 2.3, "cell's_moment_μB": 0, "atoms_within_3.6_Å_of_the_guest_xyz": "O 1.59 -0.19 0.47; O 0.13 1.02 -1.34; O -0.49 -1.50 -0.74; O -1.22 1.07 0.97; O -0.62 -1.28 1.79; O -2.64 0.21 -1.41; Zn 0.07 2.02 2.22; Zn 2.94 0.67 -0.87; O 1.18 2.87 0.94; Sn -2.51 2.04 -0.35; Zn -2.31 -0.31 2.29; Zn -0.69 -3.08 1.00; Sn 0.23 -1.99 -2.65; Sn -2.72 -1.78 -1.06; O 1.28 0.83 3.11; Zn 2.72 -1.80 1.18; Zn 0.75 3.41 -0.77; O 1.94 -2.42 -1.80; Sn 0.44 -0.91 3.45"}, "cell 2": {"from_its_crystal_eV": -7.2, "charge_correction_in_that_eV": 1.87, "film's_bonds_changed": {"broken": {"Sn–O": 7, "Zn–O": 13}, "made": {"Sn–O": 6, "Zn–O": 15}}, "neighbours_Å": "O 1.71, O 1.73, O 1.76, O 1.78, O 2.45", "guest's_Bader_charge_e": 2.32, "cell's_moment_μB": 0, "atoms_within_3.6_Å_of_the_guest_xyz": "O -0.59 1.59 -0.15; O 0.80 -0.69 1.38; O 0.98 -0.19 -1.45; O -1.33 -1.14 -0.34; O 1.89 1.51 0.37; O -1.45 0.95 2.19; Zn 2.54 0.25 1.82; Zn -2.84 -0.21 -1.39; Zn -0.27 2.77 -1.65; Sn 0.83 -1.81 -2.59; Zn -2.34 2.26 1.03; O 1.59 -2.88 -0.97; Zn 0.53 -2.40 2.42; O 3.44 -0.62 0.12; O -3.18 1.48 -0.53; O -1.41 -2.06 2.52; Sn 2.99 1.61 -1.18"}}}}, "charges_with_no_value": {"0": "In r²SCAN an electron lies in the film, away from the guest, in most or all of the cells.", "+1": "In r²SCAN an electron lies in the film, away from the guest, in most or all of the cells.", "+2": "In r²SCAN an electron lies in the film, away from the guest, in most or all of the cells.", "+3": "In r²SCAN an electron lies in the film, away from the guest, in most or all of the cells.", "+4": "In r²SCAN an electron lies in the film, away from the guest, in most or all of the cells."}, "doubts": ["Some of these results are doubtful; see the notes after them."], "notes_on_the_results": {"doubts": ["The search found the cell lower at mid-gap at charge +3 and +4, which has no value."]}, "run_times": ["the guest's starting places, by geometry alone, 2 runs: 6 to 8 s each on 4 vCPUs (AMD EPYC 9755).", "relaxations with a learned potential, and not DFT, 24 runs (106 atoms): 4 to 21 s each on one shared H100.", "relaxations at each charge, in r²SCAN at the searches' cutoff, in our DFT code, 2 runs (106 atoms): 143 s each on one H100.", "relaxations at each charge, in r²SCAN at the searches' cutoff, in our DFT code, 4 runs (106 atoms): 1 to 154 s each on 4 vCPUs (AMD EPYC 9755).", "single points in r²SCAN, then r²SCAN+rVV10, then PBEsol, with the search for lower states, in our DFT code, 4 runs (105 to 106 atoms): 123 to 239 s each on 8 vCPUs (AMD EPYC, AMD EPYC 9755).", "single points in HSE06, then DD-PBE0, with the search for lower states, in our DFT code, 2 runs (105 atoms): 32 to 37 s each on one H200.", "relaxations of the film with the guest taken out, in r²SCAN at the searches' cutoff, in our DFT code, 3 runs (105 atoms): 214 to 361 s each on 4 vCPUs (AMD EPYC 9755).", "single points in r²SCAN, with the search for lower states, in our DFT code, 3 runs (105 atoms): 54 to 102 s each on 8 vCPUs (AMD EPYC 9755).", "single points in HSE06, then DD-PBE0, with the search for lower states, in our DFT code, 2 runs (106 atoms): 29 to 41 s each on one H100.", "the free atom in r²SCAN, in our DFT code (1 atoms): 92 s on 8 vCPUs (AMD EPYC).", "the free atom in r²SCAN+rVV10, in our DFT code (1 atoms): 97 s on 8 vCPUs (AMD EPYC).", "the free atom in PBEsol, in our DFT code (1 atoms): 85 s on 8 vCPUs (AMD EPYC).", "the free atom in HSE06, in our DFT code (1 atoms): 114 s on 8 vCPUs (AMD EPYC).", "the free atom in DD-PBE0, in our DFT code (1 atoms): 175 s on 8 vCPUs (AMD EPYC 9755).", "the guest's own crystal, relaxed in r²SCAN, in our DFT code (1 atoms): 15 s on 8 vCPUs (AMD EPYC).", "the guest's own crystal, relaxed in r²SCAN+rVV10, in our DFT code (1 atoms): 14 s on 8 vCPUs (AMD EPYC).", "the guest's own crystal, relaxed in PBEsol, in our DFT code (1 atoms): 9 s on 8 vCPUs (AMD EPYC)."]}